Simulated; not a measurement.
{"formula": "BeO", "space_group": "P6_3mc", "property": "relaxed structure and ground state", "method": {"name": "PBEsol", "program": "VASP 6.6.1", "in_general": "The crystal is relaxed with density functional theory in VASP, a plane-wave PAW code, using PBEsol, a GGA functional, with spin. DFT starts from a learned potential's guess (PET-MAD or PET-OMat) where that lies near the starting structure, and from the starting structure too where the guess goes far. A few collinear magnetic orders are tried wherever a moment survives, and the relaxation keeps the starting symmetry unless such an order lowers it. All this is at 0 K, for perfectly ordered crystals, without zero-point energy, spin–orbit coupling, a Hubbard U or long-range dispersion forces. VASP gives the energies, forces and stresses, and our own optimiser moves the atoms and the cell, with the stress corrected for the finite cutoff."}, "structure": {"cell": {"a": 2.697, "c": 4.379}, "sites": [["Be", "2b", "1/3", "2/3", 0], ["O", "2b", "1/3", "2/3", 0.3778]], "relaxed_in": "PBEsol", "starting_structure": "a measured one from the Crystallography Open Database", "before_relaxation": {"space_group": "P6_3mc", "cell": {"a": 2.698, "c": 4.38}, "sites": [["Be", "2b", "1/3", "2/3", 0], ["O", "2b", "1/3", "2/3", 0.378]]}}, "values": {"volume_Å3_per_atom": 6.9, "density_g_per_cm3": 3.01, "formation_energy_eV_per_atom": -2.809, "band_gap_eV": 7.46, "least_direct_gap_eV": 7.46, "magnetic_order": "none"}, "measured": ["Measured at an unlisted temperature: a = 2.698 Å and c = 4.380 Å (Wyckoff, Crystal Structures, volume 1, 1963; COD 9008861). The relaxed volume is 0.1% smaller. In the measured cell, the relaxed fractional coordinates put every atom within 0.01 Å of its measured place."], "notes_on_the_results": {"notes": ["Relaxed BeO: space group P6_3mc, 4 atoms in the primitive cell, 6.90 Å³ per atom, 3.01 g/cm³", "Neighbours: Be has 4 O at 1.65 Å [BeO₄ tetrahedron]. O has 4 Be at 1.65 Å. The shortest Be–Be distance is 2.69 Å.", "Formation energy: −2.809 eV per atom, from hcp Be (space group P6_3/mmc) and O₂ molecules.", "Magnetism: no moments survive from a start with parallel spins.", "Band gap (PBEsol): 7.46 eV, direct, at Γ."]}, "run_times": {"this_calculation": ["VASP, PBEsol single point, 2 runs (4 atoms): 4 s (847 k-points) and 13 s (245 k-points, spin-polarised, light settings) on 16 vCPUs.", "The learned potential PET-OMat, finite-difference Hessian to precondition DFT's relaxation (4 atoms): 9 s on 4 vCPUs (AMD EPYC).", "VASP, PBEsol relaxation (4 atoms, 245 k-points, 3 steps): 10 s on 16 vCPUs (AMD EPYC).", "VASP, PBEsol single point with band energies (4 atoms, 486 k-points, bands at 177 k-points): 12 s on 16 vCPUs (AMD EPYC).", "Together these used 11 vCPU-minutes."]}}